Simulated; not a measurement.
{"formula": "CaAuSi", "space_group": "Imm2", "property": "Bader charges", "method": {"name": "r²SCAN, with Bader's analysis of the density", "program": "our DFT code", "known_error": "In our tests on over 100 crystals, our DFT code's and VASP's mean charges of an element differed by 0.01 e in the median, and by about 0.3 e at most, in perchlorates, where our DFT code's match a calculation with all the electrons."}, "notes": ["A Bader charge is not an oxidation state: in a salt it's usually smaller, and in an alloy it also counts how the atoms share the space.", "Our own script averages the atoms' charges, and gives any maximum of the density on a bond between two like atoms of a non-metal or metalloid to those atoms.", "Electrons between the atoms, as in an electride, count as an atom's unless the density has a maximum there.", "The values leave out spin–orbit coupling."], "structure": {"cell": {"a": 4.445, "b": 7.085, "c": 7.632}, "sites": [["Ca", "2a", 0, 0, 0], ["Ca", "2b", 0, 0.5, 0.0755], ["Au", "4d", 0, 0.2221, 0.3745], ["Si", "4d", 0, 0.3207, 0.7071]], "relaxed_in": "r²SCAN", "starting_structure": "a calculated one from the Open Quantum Materials Database"}, "values": {"mean_charges_e": {"Ca": 1.4, "Au": -1.2, "Si": -0.2}, "mean_basin_volumes_Å3": {"Ca": 13.0, "Au": 27.2, "Si": 19.8}}, "ground_state": {"method": "r²SCAN", "program": "our DFT code", "energy_above_hull_meV_per_atom": 0, "magnetic_order": "none"}, "run_times": {"this_property": ["Our DFT code, r²SCAN single point with Bader charges (6 atoms, 768 k-points): 23 s on 4 vCPUs (AMD EPYC)."]}}